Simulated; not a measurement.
{"formula": "In2O3", "space_group": "Ia-3", "property": "a dopant's or impurity's charge states, levels and formation energy", "of": {"defect": "Pd on In's site", "site": ["In", "8a", 0, 0, 0]}, "series": ["Guests on In's site in In2O3 (Ia-3)", "Pd on In's site in different crystals"], "results": {"r²SCAN": {"method": {"name": "r²SCAN supercell at one k-point, searched from several starting structures in PBEsol, corrected for its size, and set against HSE06's band edges, with the energies of the states that are stable or nearly so from a larger supercell of 160 atoms", "program": "VASP 6.6.1 for the supercells and the alignment of the band edges, and our DFT code for the host's permittivities, gap in HSE06 and competing phases, with our own scripts for the search, the relaxations and the size correction", "known_error": "As it's run here, against 33 measured levels of 4d and 5d metals on a site (21 in Si or Ge), this method was 0.18 eV off on average, or 14% of the gap (35% at worst), and mostly too high, where guessing mid-gap is 26% off. Any that it didn't find in the gap (5) count as at its edge. That passed our mark. The tests of the method as it's run here weren't blind: the calculation, and our rules for which values count, were refined after results on those cases had been seen, though nothing was fitted to them. Formation energies were checked only for 8 interstitial 3d metals in Si, and were 0.43 eV (16%) from measured ones on average, and mostly too low.", "formation_energies": "They are VASP's, all raised by 0.06 eV, which is our DFT code's difference from it on single points at a charge of +1, each with its own elements. That is because VASP's PAW files here are lighter."}, "values": {"host_band_gap_in_HSE06_eV": 2.6, "stable_charges": [1, 0], "further_charges_may_be_stable": true, "transition_levels": [{"charges": "+1/0", "rests_on": "the carrier's orbital in the distorted cell without it, which avoids self-interaction", "above_valence_band_eV": 2.02, "below_conduction_band_eV": 0.58, "kind": "electron localised at the defect"}], "formation_energy_with_fermi_level_at_valence_band_top_eV": {"+1": -1.47, "0": 0.55}, "formation_energy_with_fermi_level_in_mid_gap_eV": -0.17, "growth_for_these_energies": {"favours_the_defect": "most", "chemical_potentials_from_elements_at_0_K_eV": {"Pd": -0.08, "In": -2.98}, "in_equilibrium_with": ["O₂ gas at 1000 K and 1 bar", "solid PdO from the Materials Project"]}, "unpaired_electrons": {"+1": 0, "0": 1}, "capture_of_a_carrier": {"charge_before": 0, "captures": "hole", "zero_phonon_line_eV": 2.02, "relaxation_energy_eV": 0.91, "mean_phonon_energy_meV": 52, "huang_rhys_factor": 17.4, "classical_barrier_to_nonradiative_capture_eV": 0.34, "emission_peak_if_radiative_eV": 1.12, "emission_width_at_300_K_eV": 0.59}}, "bader_charges": {"method": "Bader's partition of r²SCAN's density in our DFT code, on VASP's structures and spins, in units of e. They are usually much smaller than formal charges.", "by_the_cell's_charge": {"+1": {"guest": 1.51, "atom_that_it_replaces": 1.96, "nearest_neighbours": [{"element": "O", "count": 6, "mean_charge": -1.13, "in_the_perfect_crystal": -1.3}]}}}, "second_code": {"method": "Our DFT code repeated the stable states in r²SCAN as single points on VASP's structures and spins, with its own PAW files and its own energies of the elements. It then searched each for a lower electronic state, with the spin free and the atoms held. The structures, the band edges, any change in a larger supercell and any hydrogen-like estimate are taken from the first calculation, so those aren't checked. For a localised carrier only the closed shell at its structure was repeated, since its energy is taken from that.", "levels_above_valence_band": {"(+1/0)": {"VASP_eV": 2.02, "dft_eV": 2.05, "difference_as_percent_of_the_gap": 1.0}}, "formation_energy_from_the_elements_in_mid_gap": {"VASP_eV": 2.67, "dft_eV": 2.73, "difference_as_percent": 2.2}, "search_by_charge": {"+1": "It found no state more than 0.05 eV lower."}}}, "HSE06": {"method": {"name": "HSE06 supercell at one k-point, with the atoms relaxed from where r²SCAN left them after a search in PBEsol, and corrected for its size, with r²SCAN's changes of energy in a larger supercell of 160 atoms", "program": "Our DFT code, after the semilocal runs in VASP 6.6.1, with our own scripts for the search, the relaxations and the size correction", "known_error": "As it's run here, against 33 measured levels of 4d and 5d metals on a site (21 in Si or Ge), this method was 0.12 eV off on average, or 10% of the gap (32% at worst), and mostly too high, where guessing mid-gap is 26% off. Any that it didn't find in the gap (6) count as at its edge. That passed our mark. The tests of the method as it's run here weren't blind: the calculation, and our rules for which values count, were refined after results on those cases had been seen, though nothing was fitted to them."}, "values": {"host_band_gap_eV": 2.61, "stable_charges": [1, 0], "further_charges_may_be_stable": true, "transition_levels": [{"charges": "+1/0", "above_valence_band_eV": 2.27, "below_conduction_band_eV": 0.34}], "capture_of_a_carrier": {"charge_before": 0, "captures": "hole", "zero_phonon_line_eV": 2.27, "relaxation_energy_eV": 1.14, "mean_phonon_energy_meV": 52, "huang_rhys_factor": 21.9, "classical_barrier_to_nonradiative_capture_eV": 0.28, "emission_peak_if_radiative_eV": 1.12, "emission_width_at_300_K_eV": 0.66}}}, "DD-RSH-CAM": {"method": {"name": "DD-RSH-CAM supercell at one k-point, with the atoms relaxed from where r²SCAN left them after a search in PBEsol, and corrected for its size, with r²SCAN's changes of energy in a larger supercell of 160 atoms", "program": "Our DFT code, after the semilocal runs in VASP 6.6.1, with our own scripts for the search, the relaxations and the size correction", "known_error": "As it's run here, against 31 measured levels of 4d and 5d metals on a site (21 in Si or Ge), this method was 0.17 eV off on average, or 13% of the gap (32% at worst), and mostly too high, where guessing mid-gap is 25% off. Any that it didn't find in the gap (6) count as at its edge. That passed our mark. It gave no value for 2 more. The tests of the method as it's run here weren't blind: the calculation, and our rules for which values count, were refined after results on those cases had been seen, though nothing was fitted to them."}, "values": {"host_band_gap_eV": 3.68, "stable_charges": [1, 0], "further_charges_may_be_stable": true, "transition_levels": [{"charges": "+1/0", "above_valence_band_eV": 2.72, "below_conduction_band_eV": 0.95}], "capture_of_a_carrier": {"charge_before": 0, "captures": "hole", "zero_phonon_line_eV": 2.72, "relaxation_energy_eV": 1.29, "mean_phonon_energy_meV": 53, "huang_rhys_factor": 24.4, "classical_barrier_to_nonradiative_capture_eV": 0.4, "emission_peak_if_radiative_eV": 1.43, "emission_width_at_300_K_eV": 0.7}}}}, "agreement": "The functionals r²SCAN, HSE06 and DD-RSH-CAM agree that this defect can turn positive (a donor level), and that it is stable at a charge of +1 and 0. A level counts here however deep it is, and needn't dope the crystal. Further charges may be stable in each. The one level that can be compared is (+1/0): r²SCAN, HSE06 and DD-RSH-CAM put it 78%, 87% and 74% of the way up their gaps, and differ by 13% of the gap. These results aren't independent: the hybrids start from r²SCAN's structures and spins, or from each other's, and try no other charge, and r²SCAN takes HSE06's band edges.", "formation_energy_from_the_elements_in_mid_gap": {"about": "The guest comes from its element at 0 K, and any atom that it replaces returns to its own, so no compound limits their chemical potentials. The Fermi level is in the middle of HSE06's gap, and each method has its own lowest charge there. The elements have r²SCAN's structures and magnetic orders in each method, but for weak moments and moves worth under 0.05 eV, and any change that r²SCAN found in a larger supercell is added in each. Unless it's noted otherwise, the r²SCAN and rev-vdW-DF2 values are VASP's, shifted by our DFT code's difference from it on single points in r²SCAN. The HSE06 value comes from the same code and supercells as its levels, with no dispersion forces. The rev-vdW-DF2 value comes from single points in VASP on r²SCAN's structures and spins, at each charge within 0.5 eV of the lowest in r²SCAN. HSE06's and rev-vdW-DF2's formation energies haven't been checked against measurements. HSE06's value rests on elemental Pd, and a hybrid is poorly suited to a metal with partly filled d bands.", "r²SCAN": {"program": "VASP, shifted towards our DFT code", "charge": 1, "energy_eV": 2.73}, "HSE06": {"program": "our DFT code", "charge": 1, "energy_eV": 2.73, "by_charge_with_fermi_level_at_valence_band_top_eV": {"+1": 1.43, "0": 3.7}}, "rev-vdW-DF2": {"program": "VASP, shifted towards our DFT code", "charge": 1, "energy_eV": 2.24}, "agreement": {"on_the_sign": "they agree", "spread_eV": 0.49, "spread_as_percent_of_the_mean_size": 19}}, "explaining_quantities": {"about": "These are for the first supercell, and the charges that came out stable, except those whose energy is only an estimate. Each functional relaxes from the last one's structure, and stops once it's predicted to gain under 8 meV more (16 in r²SCAN, after its first step), so distances may be a few hundredths of an Å off its own minimum, or still the last one's. One k-point can split bonds that should be equal, by as much as 6% for a soft centre in a narrow gap, and so a splitting of that size doesn't show a real distortion. A guest's move off its site may be false too. Orbitals are Kohn–Sham ones at the supercell's one k-point, which misses the band edges, and count from that functional's own valence-band top with no correction for the cell's charge, so they aren't transition levels. The nearest atoms needn't all be bonded.", "host_band_edges_on_r²SCAN's_structure_with_the_mean_potentials_aligned": {"r²SCAN": {"valence_band_top_eV": 0.0, "conduction_band_bottom_eV": 1.66}, "HSE06": {"valence_band_top_eV": -0.75, "conduction_band_bottom_eV": 1.85}}, "host_static_permittivity_in_r²SCAN_principal_values": [10.5, 10.5, 10.5], "r²SCAN": {"moments_and_shares": "within VASP's atomic spheres", "nearest_atoms_of_the_replaced_atom_Å": {"O": [2.18, 2.18, 2.18, 2.18, 2.18, 2.18]}, "by_charge": {"+1": {"nearest_atoms_Å": {"O": [2.03, 2.03, 2.03, 2.03, 2.03, 2.03]}, "guest_off_its_site_Å": 0.0, "largest_move_of_a_host_atom_Å": 0.16, "the_cell's_moment_μB": 0, "highest_filled_orbital": {"eV": -0.06, "percent_on_the_guest": 6}, "lowest_empty_orbital": {"eV": 2.36, "percent_on_the_guest": 52}}, "0": {"nearest_atoms_Å": {"O": [2.06, 2.06, 2.07, 2.07, 2.24, 2.24]}, "guest_off_its_site_Å": 0.0, "largest_move_of_a_host_atom_Å": 0.13, "percent_of_the_trapped_carrier_on_the_guest": 50}}}, "HSE06": {"moments_and_shares": "Hirshfeld's and Voronoi's, in our DFT code", "nearest_atoms_of_the_replaced_atom_Å": {"O": [2.18, 2.18, 2.18, 2.18, 2.18, 2.18]}, "by_charge": {"+1": {"nearest_atoms_Å": {"O": [2.02, 2.02, 2.03, 2.02, 2.02, 2.03]}, "guest_off_its_site_Å": 0.0, "largest_move_of_a_host_atom_Å": 0.17, "the_cell's_moment_μB": 0, "highest_filled_orbital": {"eV": -0.08, "percent_on_the_guest": 1}, "lowest_empty_orbital": {"eV": 3.51, "percent_on_the_guest": 2}}, "0": {"nearest_atoms_Å": {"O": [2.06, 2.06, 2.06, 2.06, 2.26, 2.26]}, "guest_off_its_site_Å": 0.0, "largest_move_of_a_host_atom_Å": 0.13, "the_cell's_moment_μB": 1, "moment_on_the_guest_μB": 0.63, "highest_filled_orbital": {"eV": 1.3, "percent_on_the_guest": 38}, "lowest_empty_orbital": {"eV": 3.58, "percent_on_the_guest": 0}}}}, "DD-RSH-CAM": {"moments_and_shares": "Hirshfeld's and Voronoi's, in our DFT code", "nearest_atoms_of_the_replaced_atom_Å": {"O": [2.18, 2.18, 2.18, 2.18, 2.18, 2.18]}, "by_charge": {"+1": {"nearest_atoms_Å": {"O": [2.01, 2.02, 2.02, 2.02, 2.02, 2.02]}, "guest_off_its_site_Å": 0.0, "largest_move_of_a_host_atom_Å": 0.18, "the_cell's_moment_μB": 0, "highest_filled_orbital": {"eV": -0.08, "percent_on_the_guest": 1}, "lowest_empty_orbital": {"eV": 4.61, "percent_on_the_guest": 0}}, "0": {"nearest_atoms_Å": {"O": [2.06, 2.06, 2.06, 2.06, 2.27, 2.27]}, "guest_off_its_site_Å": 0.0, "largest_move_of_a_host_atom_Å": 0.13, "the_cell's_moment_μB": 1, "moment_on_the_guest_μB": 0.7, "highest_filled_orbital": {"eV": 0.97, "percent_on_the_guest": 30}, "lowest_empty_orbital": {"eV": 4.68, "percent_on_the_guest": 0}}}}}, "structure": {"host": {"relaxed_in": "r²SCAN", "relaxed_by": "our DFT code", "cell": {"a": 10.157}, "sites": [["In", "8a", 0, 0, 0], ["In", "24d", 0.2839, 0, 0.25], ["O", "48e", 0.0954, 0.1401, 0.6322]], "starting_structure": "a measured one from the Crystallography Open Database"}, "defect_in_r²SCAN": {"supercell_vectors_Å": [[0.0, 0.0, -10.157], [0.0, 10.157, 0.0], [10.157, 0.0, 0.0]], "the_16_nearest_atoms_from_the_guest_by_charge_Å": {"+1": [["O", 0.87, -1.31, -1.28], ["O", 1.28, -0.87, 1.32], ["O", -1.32, -1.28, 0.87], ["O", 1.31, 1.28, -0.87], ["O", -0.87, 1.32, 1.28], ["O", -1.28, 0.87, -1.31], ["In", 2.53, -2.18, -0.02], ["In", 2.18, 0.02, -2.53], ["In", 0.02, -2.53, 2.18], ["In", -0.02, 2.53, -2.18], ["In", -2.19, -0.02, 2.53], ["In", -2.53, 2.19, 0.02], ["In", -0.03, -2.53, -2.88], ["In", 2.88, 0.03, 2.53], ["In", 2.53, 2.88, 0.03], ["In", -2.53, -2.88, -0.03]], "0": [["O", -1.3, 0.9, -1.33], ["O", 1.3, -0.9, 1.32], ["O", -1.35, -1.28, 0.91], ["O", 1.35, 1.27, -0.91], ["O", -1.0, 1.45, 1.38], ["O", 1.0, -1.46, -1.37], ["In", -0.01, 2.51, -2.17], ["In", 0.02, -2.51, 2.17], ["In", -2.17, 0.02, 2.53], ["In", -2.52, 2.18, 0.03], ["In", 2.18, -0.02, -2.53], ["In", 2.53, -2.19, -0.03], ["In", -2.51, -2.86, -0.01], ["In", 2.52, 2.86, 0.01], ["In", -2.86, -0.02, -2.52], ["In", 2.87, 0.01, 2.52]]}}}, "notes": {"on all the methods": ["Charges from +1 to −3 were calculated, in a supercell of 80 atoms whose images lie 10.2 Å apart. There, at one mean-value k-point, away from Γ, VASP relaxed 64 defect structures with PBEsol, and then, with r²SCAN, the best at each charge that the defect held. A relaxation stops, often at its first step in the second functional, once it is predicted to gain under 4 meV more in the first or 8 meV in the second (16 after its first step), and that gain is counted. One that runs out of steps may have up to 50 meV left. The size correction (after Kumagai and Oba) uses a static permittivity of 10.5. Of the structures in PBEsol, 4 began from random distortions on the reported site, at a charge of +1. Where PBEsol left other forms near the best there, the lowest few were relaxed in r²SCAN too. That stage found no clearly lower state that is counted. Each of two sites of In had its own search through the charges. The numbers here are for the site In1, on which the defect costs least in r²SCAN, to within 0.05 eV, at a charge of 0.", "The levels on the other site are only for information, and are from r²SCAN's energies in the first supercell, counted from HSE06's valence-band top. On In2 it costs 0.62 eV more in mid-gap, and has (+2/+1) at 0.50 eV; (+1/0) at 1.61 eV.", "Only the nearest neighbours are listed, so longer bonds may be left out.", "An element's sites are numbered in the order in which the structure lists them.", "Every value leaves out spin–orbit coupling, which in r²SCAN hardly changes the host's gap.", "The host was relaxed with its symmetry kept. On a coarser k-mesh that both codes took, VASP's gap with the supercell's PAW files differs from our DFT code's in HSE06 by +0.003 eV (+0.1%), and in DD-RSH-CAM by −0.003 eV (−0.1%).", "DD-RSH-CAM's share of exact exchange comes from the electronic permittivity in r²SCAN, and wasn't made self-consistent. Fitted to the screening in the random-phase approximation on r²SCAN's bands, its inverse range is 1.40 Å⁻¹.", "The search can still miss a lower structure. In 91 settled defects of a random sample, twelve further random starting structures at each charge that they held lowered the least energy at some Fermi level by over 0.1 eV in 11, in r²SCAN's first supercell. The median of those falls was 0.4 eV (17% of the gap), and the largest 1.9 eV. Counting unstable charges too, 27 of 424 states fell by over 0.1 eV. This record's values include no such further random structures.", "To scale any error here, 0.1 eV is 3.8% of this crystal's gap in HSE06. The tests and other runs of ours that the methods' notes cite mostly used earlier builds of the programs."], "on r²SCAN": ["Aligned by the mean electrostatic potential, HSE06's valence-band top lies 0.75 eV below r²SCAN's, and its conduction-band bottom 0.19 eV above r²SCAN's, whose gap is 1.66 eV with the supercell's settings. Unless it is said below, a deep level stays put while those edges move, so its depth changes by that edge's shift.", "With r²SCAN, VASP also relaxed the states that are stable or nearly so in a larger supercell, of 160 atoms whose images lie 14.4 Å apart, and corrected them likewise. That changed their energies by −0.02 eV at +1 and +0.01 eV at 0 with the electron trapped. The results include those changes, while the structures and the relaxation that follows a capture are the first cell's. Any other charge takes the change of the nearest one that was repeated without a trapped carrier. Counting from the valence-band top, the first cell alone gave (+1/0) at 2.00 eV.", "At the level (+1/0) the electron is localised on a single Pd (one with 6 O neighbours). Its energy is taken from the orbital that it fills, in the distorted cell with that orbital empty, since r²SCAN would spread it out, and moves with the conduction-band bottom from r²SCAN to HSE06. It isn't known whether the defect can turn negative, since no starting structure put a second electron into the first one's distortion.", "At a charge of +1, it has 6 O at 2.03 Å, where In had 6 O at 2.18 Å. At a charge of 0 the defect has the localised electron. 50% of its orbital is on one Pd, with 28% in all on two O nearby. The Pd's 6 bonds to O, of 2.03 Å, lengthen by between 0.03 and 0.21 Å.", "At a charge of 0 the defect can capture a hole from the valence-band top, which frees 2.02 eV. The atoms then move, by 1.8 amu^½ Å in mass-weighted distance, and give 0.91 eV to phonons, so the emission peaks at 1.12 eV. Of that relaxation, 0.26 eV is the correction for the cell's size, mostly for the ions' polarisation beyond it. The motion and its forces are only those within the cell. By the forces that set off that motion, the phonons' mean energy is 52 meV, and so the Huang–Rhys factor is 17. That makes the band 0.51 eV wide at half its height in the cold, and 0.59 eV at 300 K. The two states' parabolas cross 0.34 eV up, which is the classical barrier to capture without light. Any error in HSE06's gap passes into these energies. Stiff modes rule the phonons' mean energy, so the Huang–Rhys factor is a lower bound. This isn't the light of a transition within Pd's own d or f shells, which wasn't calculated. The hole is taken from its band's edge, though by this method it first traps itself in this crystal, by 0.34 eV, which would lower the zero-phonon line by as much. In our tests of an earlier version of this method in GaN, emission peaks were 0.15 to 0.9 eV too low, or 4 to 26% of its gap.", "Where Pd has a partly filled d or f shell, its levels are less sure, since r²SCAN misplaces such a shell.", "With the Fermi level at the valence-band top, the formation energy is 4.47 eV at a charge of −1. By these runs that charge is never stable, and in a larger cell the defect may not keep it.", "O₂ is taken as no richer than at 1000 K and 1 bar, and all else is at 0 K. With the Fermi level less than 1.47 eV above the valence-band top its energy is below zero, so it would form until it had pushed the Fermi level back.", "HSE06 often makes so wide a gap too narrow, by a few tenths of an eV or, in the widest, by over 2 eV, so levels may lie further from one edge or both than is given, and one just inside the true gap may be missed. The edges' error also passes into the formation energies of charged states, and of those with a shallow or localised carrier.", "The chemical potentials rest on energies at 0 K in r²SCAN, by our DFT code, of the elements, the host and any competing phases, each relaxed within its symmetry and searched for lower magnetic states in small cells. Those phases were picked from lists of known and predicted crystals by earlier calculations and learned potentials' estimates, so one may have been missed. Unmeasured cells that seem to be only the host with a little of the guest weren't counted."], "on HSE06": ["Our DFT code then relaxed the perfect cell and four of the defect's structures in HSE06, on the same lattice. The perfect cell's atoms hardly moved. The valence-band top and the gap of 2.61 eV are HSE06's by our DFT code for the crystal's own cell, whose atoms were relaxed likewise, but on a k-mesh and with its symmetry kept. That hardly changed the gap.", "At each structure's end our DFT code searched for a lower electronic state, with the net spin free. The atoms were held in that search, so it can miss a state that is lower only once they have moved. For the states that count it found none more than 0.03 eV lower.", "With r²SCAN, VASP also relaxed the states that are stable or nearly so in a larger supercell, of 160 atoms whose images lie 14.4 Å apart, and corrected them likewise. That changed their energies by −0.02 eV at +1 and +0.01 eV at 0. HSE06 wasn't run in that cell, and its energies at those charges are given the same changes. Any other charge takes the change of the nearest one that was repeated without a trapped carrier. Where its own electron is spread and not trapped, that state takes the change of the one without it.", "As the Fermi level rises through the gap, the defect's charge goes from +1 to 0. (+1/0) lies 2.27 eV above the valence-band top and 0.34 eV below the conduction-band bottom. No negative state was found to be stable in the gap (but no starting structure put a second electron into the first one's distortion).", "Counting from the valence-band top, the study from r²SCAN's energies, in the same gap, has (+1/0) at 2.02 eV. That study's energy at a charge of 0 isn't plain r²SCAN's, whose self-interaction tends to spread a carrier. The trapped electron's energy is taken from its orbital, as calculated in the same structure without that carrier.", "At a charge of 0, with one unpaired electron and 63% of the atoms' spin on one Pd, it has 6 O at 2.06 to 2.26 Å, where In had 6 O at 2.18 Å. At a charge of +1, it has 6 O at 2.02 Å, where In had 6 O at 2.18 Å.", "The defect's own relaxation in HSE06 gained 0.01 eV at +1, 0.01 eV at 0 and 0.02 eV at −1. With self-interaction taken out, the study in r²SCAN traps an electron 0.58 eV from the conduction-band bottom, at a charge of 0. Methods can differ by half an eV or more on such a carrier, even on one structure.", "At a charge of 0 the defect can capture a hole from the valence-band top, which frees 2.27 eV. The atoms then move, by 2.0 amu^½ Å in mass-weighted distance, and give 1.14 eV to phonons, so the emission peaks at 1.12 eV. Of that relaxation, 0.25 eV is the correction for the cell's size, mostly for the ions' polarisation beyond it. The motion and its forces are only those within the cell. By the forces that set off that motion, the phonons' mean energy is 52 meV, and so the Huang–Rhys factor is 22. That makes the band 0.57 eV wide at half its height in the cold, and 0.66 eV at 300 K. The two states' parabolas cross 0.28 eV up, which is the classical barrier to capture without light. Any error in HSE06's gap passes into these energies. Stiff modes rule the phonons' mean energy, so the Huang–Rhys factor is a lower bound. This isn't the light of a transition within Pd's own d or f shells, which wasn't calculated. This hybrid's light, as it's calculated here, wasn't checked against measurement.", "Where Pd has a partly filled d or f shell, its levels are less sure, since its starting structures and spins come from semilocal functionals, and a hybrid too can misplace such a shell.", "HSE06 often makes so wide a gap too narrow, by a few tenths of an eV or, in the widest, by over 2 eV, so levels may lie further from one edge or both than is given, and one just inside the true gap may be missed."], "on DD-RSH-CAM": ["Our DFT code then relaxed the perfect cell and four of the defect's structures in DD-RSH-CAM, on the same lattice. The perfect cell's atoms moved by up to 0.01 Å, which gained 0.03 eV, and the defect's structures were given the same moves beforehand. The valence-band top and the gap of 3.68 eV are DD-RSH-CAM's by our DFT code for the crystal's own cell, whose atoms were relaxed likewise, but on a k-mesh and with its symmetry kept. That hardly changed the gap. DD-RSH-CAM's share of exact exchange falls from 100% at short range to 23% at long range, which is the inverse of the crystal's electronic permittivity, and is half way between at 0.3 Å.", "At each structure's end our DFT code searched for a lower electronic state, with the net spin free. The atoms were held in that search, so it can miss a state that is lower only once they have moved. For the states that count it found none more than 0.03 eV lower.", "With r²SCAN, VASP also relaxed the states that are stable or nearly so in a larger supercell, of 160 atoms whose images lie 14.4 Å apart, and corrected them likewise. That changed their energies by −0.02 eV at +1 and +0.01 eV at 0. DD-RSH-CAM wasn't run in that cell, and its energies at those charges are given the same changes. Any other charge takes the change of the nearest one that was repeated without a trapped carrier. Where its own electron is spread and not trapped, that state takes the change of the one without it.", "As the Fermi level rises through the gap, the defect's charge goes from +1 to 0. (+1/0) lies 2.72 eV above the valence-band top and 0.95 eV below the conduction-band bottom. No negative state was found to be stable in the gap (but no starting structure put a second electron into the first one's distortion).", "Counting from the valence-band top, the study from r²SCAN's energies, in HSE06's gap of 2.6 eV, has (+1/0) at 2.02 eV. That puts (+1/0) 0.58 eV below HSE06's conduction-band bottom. That study's energy at a charge of 0 isn't plain r²SCAN's, whose self-interaction tends to spread a carrier. The trapped electron's energy is taken from its orbital, as calculated in the same structure without that carrier.", "At a charge of 0, with one unpaired electron and 69% of the atoms' spin on one Pd, it has 6 O at 2.06 to 2.27 Å, where In had 6 O at 2.18 Å. At a charge of +1, it has 6 O at 2.02 Å, where In had 6 O at 2.18 Å.", "The defect's own relaxation in DD-RSH-CAM gained 0.03 eV at +1, 0.02 eV at 0 and 0.02 eV at −1. With self-interaction taken out, the study in r²SCAN traps an electron 0.58 eV from the conduction-band bottom, at a charge of 0. Methods can differ by half an eV or more on such a carrier, even on one structure.", "At a charge of 0 the defect can capture a hole from the valence-band top, which frees 2.72 eV. The atoms then move, by 2.1 amu^½ Å in mass-weighted distance, and give 1.29 eV to phonons, so the emission peaks at 1.43 eV. Of that relaxation, 0.27 eV is the correction for the cell's size, mostly for the ions' polarisation beyond it. The motion and its forces are only those within the cell. By the forces that set off that motion, the phonons' mean energy is 53 meV, and so the Huang–Rhys factor is 24. That makes the band 0.62 eV wide at half its height in the cold, and 0.70 eV at 300 K. The two states' parabolas cross 0.40 eV up, which is the classical barrier to capture without light. Any error in DD-RSH-CAM's gap passes into these energies. Stiff modes rule the phonons' mean energy, so the Huang–Rhys factor is a lower bound. This isn't the light of a transition within Pd's own d or f shells, which wasn't calculated. This hybrid's light, as it's calculated here, wasn't checked against measurement.", "Where Pd has a partly filled d or f shell, its levels are less sure, since its starting structures and spins come from semilocal functionals, and a hybrid too can misplace such a shell.", "In our tests on oxides of Zn, Cd or main-group metals, DD-RSH-CAM's gap was usually wider than the measured one, in nine of them by 0.7 eV on average. So this gap may be too wide, and levels may lie nearer one edge or both than is given."]}, "run_times": ["HSE06 single point, with a search for lower states, in our DFT code, 2 runs (80 atoms): 10 to 14 s each on one H100.", "HSE06 relaxation, with a search for lower states, in our DFT code, 5 runs (80 atoms): 13 to 23 s each on one H200.", "HSE06 band edges of the host in our DFT code (40 atoms): 54 s on 16 vCPUs (AMD EPYC).", "HSE06 relaxation of the host's own cell in our DFT code (40 atoms): 105 s on 8 vCPUs (AMD EPYC).", "HSE06 band edges of the host in our DFT code (40 atoms): 225 s on 8 vCPUs (Intel Xeon).", "DD-RSH-CAM single point, with a search for lower states, in our DFT code (80 atoms): 454 s on 8 vCPUs (AMD EPYC).", "DD-RSH-CAM relaxation, with a search for lower states, in our DFT code (80 atoms): 398 s on 8 vCPUs (AMD EPYC).", "DD-RSH-CAM band edges of the host in our DFT code (40 atoms): 102 s on 16 vCPUs (AMD EPYC).", "DD-RSH-CAM relaxation of the host's own cell in our DFT code (40 atoms): 226 s on 8 vCPUs (Intel Xeon).", "DD-RSH-CAM band edges of the host in our DFT code (40 atoms): 318 s on 8 vCPUs (AMD EPYC).", "DD-RSH-CAM relaxation, with a search for lower states, in our DFT code, 3 runs (80 atoms): 35 to 51 s each on one H200.", "DD-RSH-CAM relaxation, with a search for lower states, in our DFT code (80 atoms): 35 s on one H100.", "DD-RSH-CAM single point, with a search for lower states, in our DFT code (80 atoms): 13 s on one H200.", "HSE06 single point of a reference in our DFT code, 2 runs (1 atoms): 21 to 26 s each on 8 vCPUs (AMD EPYC).", "r²SCAN single point, with a search for lower states, in our DFT code, 3 runs (80 atoms): 42 to 64 s each on 8 vCPUs (AMD EPYC).", "r²SCAN single point of a reference in our DFT code, 2 runs (1 atoms): 3 to 4 s each on 8 vCPUs (AMD EPYC)."]}